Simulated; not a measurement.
{"formula": "La5YN5", "space_group": "C2/m", "property": "optical response and colour of a metal", "method": {"name": "r²SCAN", "program": "dft", "known_error": "In our tests on 21 metals, its reflectance near 633 nm missed the measured one by 4 percentage points in the median, but by 19 to 28 in copper, TiN and AuAl₂, and in an earlier test by 38 in VN."}, "notes": ["The spectrum is that of independent particles, without local fields or spin–orbit coupling. The free electrons' damping isn't calculated, but taken as 0.1 eV. The transitions between bands are smeared by 0.1 eV, and their lifetimes, which would smooth peaks and dips, are left out.", "A reflectance is a flat surface's at normal incidence, and the colour is that of its mirror reflection in daylight. They and ε are means over polarisations. The film is free-standing and has that mean ε, and the sunlight is AM1.5G. The sphere is far smaller than the wavelength, and a value for a range is a mean over photon energy. The dip is the lowest clear local minimum from 390 to 750 nm, and its place is only rough.", "r²SCAN misplaces the f levels of La, so the transitions from or to them are unreliable.", "The lowest plasmon is taken as the first energy at which ε₁ rises through zero with an ε₂ under 2, or under 5 if that zero is sharp. The strongest peak of energy loss can lie far higher."], "structure": {"cell": {"a": 11.618, "b": 5.246, "c": 7.368, "beta": 108.61}, "sites": [["La", "2a", 0, 0, 0], ["La", "4i", 0.33, 0, 0.1769], ["La", "4i", 0.3296, 0, 0.6569], ["Y", "2c", 0, 0, 0.5], ["N", "2d", 0, 0.5, 0.5], ["N", "4i", 0.1574, 0, 0.8207], ["N", "4i", 0.1661, 0, 0.3401]], "relaxed_in": "r²SCAN", "starting_structure": "a calculated one from the Alexandria database"}, "values": {"unscreened_plasma_energy_of_free_electrons_eV": 3.88, "least_unscreened_plasma_energy_over_polarisations_eV": 3.27, "polarisation_of_plasmon_and_onset": "in the direction in which the crystal conducts best", "lowest_plasmon_eV": 1.72, "interband_onset_eV": null, "width_of_clear_window_above_plasmon_eV": 0.0, "reflectance_percent": {"450 nm": 27, "550 nm": 23, "633 nm": 18, "650 nm": 17}, "permittivity_at_633_nm": {"ε1": 5.0, "ε2": 2.6}, "dip_in_reflectance": {"wavelength_nm": 690, "reflectance_percent": 16}, "interband_ε2": {"0.5 eV": 9.6, "0.75 eV": 3.7, "1 eV": 2.0, "1.25 eV": 1.6, "1.5 eV": 1.4, "2 eV": 2.6, "3 eV": 5.9, "5 eV": 5.2}, "colour_CIELAB": {"L*": 54, "a*": -3, "b*": -7, "C*": 8}, "sunlight_absorbed_by_an_opaque_piece_percent": 62, "daylight_through_a_10_nm_film_percent": 66, "width_of_hyperbolic_range_eV": 0.12, "absorption_of_a_small_sphere_in_water_um2_per_um3": {"400 to 700 nm": 12, "700 to 1350 nm": 21}, "mean_interband_ε2_from_800_to_2500_nm": 2.9}, "ground_state": {"method": "r²SCAN", "program": "dft", "energy_above_hull_meV_per_atom": 62, "magnetic_order": "none"}, "notes_on_the_results": {"notes": ["The free electrons' plasma energy is 3.88 eV (4.7 along b, 3.5 at 46° from a and 3.3 at 27° from c). The plasmon is given for light polarised in the direction in which the crystal conducts best. With the transitions between bands, the lowest plasmon lies at 1.72 eV, where that polarisation's ε₁ rises through zero and ε₂, with the free electrons' part, is 1.9.", "Up to 8 eV, the mean ε₂ of the transitions between bands has a local peak of 6.2 at 2.9 eV. For light polarised in the direction in which the crystal conducts best, the ε₂ of the transitions between bands is already over 1 at 0.3 eV, the lowest energy that is looked at, so no onset is given. It is over 1 at the plasmon, so no clear window, in which it would stay under 1, opens there.", "At 633 nm, depending on the polarisation, the reflectance runs from 13 to 21%, a contrast of 8 points.", "Between 0.5 and 5 eV, a small sphere of it in water absorbs with its most prominent peak at 1.16 eV, where its cross-section for each volume is 36 μm² per μm³ and ε is −3.4 + 2.1i for the polarisation that absorbs most. The sphere's plasmon needs ε₁ near −3.5 and a small ε₂.", "From 1.44 eV to 1.56 eV the crystal is hyperbolic: ε₁ is negative for one polarisation and positive for another, and in both larger in size than ε₂. The loss matters least at 1.49 eV, where ε is −3.1 + 2.2i along b and 2.2 + 1.4i at 35° from c. Its lower end is set by the positive ε₁, and just beyond it ε is 1.4 + 1.5i at 32° from c. Its upper end is set by the negative ε₁, and just beyond it ε is −1.9 + 2.0i along b."]}, "run_times": {"this_property": ["r²SCAN single point with independent-particle optics (11 atoms, 288 k-points, 175 bands, k·p interpolation between the k-points): 70 s on 16 vCPUs (AMD EPYC)."]}}